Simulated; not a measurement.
{"formula": "TlAl2Br8", "space_group": "C2/m", "property": "magnetic ground state among collinear orders", "method": {"name": "r²SCAN+rVV10", "program": "dft", "known_error": "On oxides and halides that come out as metals without a U in our tests, it told rightly whether a magnet has a net moment or is an antiferromagnet in 25 of 44, and gave moments to 32 of 38 that have no magnetic order. Its competing phases and elements may have used any of our builds. Put on one zero, their energies agreed within 0.13 meV per atom in nine of ten, but about one magnetic run in fifty ended in another state."}, "notes": ["The moments are spins alone, and a site's is that within a sphere whose radius is about 0.4 of its atom's shortest bond.", "A label such as Br1 counts that element's sites, in the structure's order.", "The values with spin–orbit coupling rest on a further run, with no atom moved and the spins started along c. All the others leave it out.", "The polarisation is averaged over about 0.1 eV.", "Without a U, r²SCAN+rVV10 can turn an insulating oxide or halide with moments into a metal.", "r²SCAN+rVV10 can give a metal moments that are too large, or that the real one lacks, and can choose the wrong order."], "caution": "Some of these results are doubtful; see the notes after them.", "values": {"magnetic_order": "ferromagnetic", "kind_of_order_is_decided_in_this_method": true, "net_moment_μB_per_formula_unit": 0.64, "magnetisation_T": 0.02, "site_moments_μB": {"Tl": 0.16, "Br1": 0.05, "Br3": 0.04}, "spin_polarisation_at_fermi_level_percent": 15, "with_spin_orbit": {"sizes_of_spin_moments_μB": {"Tl": 0.18}, "net_spin_moment_μB_per_formula_unit": 0.71}, "without_it_on_the_same_k_points": {"sizes_of_spin_moments_μB": {"Tl": 0.18}, "net_spin_moment_μB_per_formula_unit": 0.72}, "list_of_orders": [{"order": "parallel spins (0.1 μB on Tl)", "energy_meV_per_magnetic_atom": 0}, {"order": "no moments", "energy_meV_per_magnetic_atom": 5.6}]}, "structure": {"cell": {"a": 13.838, "b": 8.031, "c": 6.592, "beta": 97.23}, "sites": [["Tl", "2a", 0, 0, 0], ["Al", "4i", 0.1878, 0, 0.6385], ["Br", "4i", 0.1854, 0, 0.2834], ["Br", "4i", 0.347, 0, 0.7717], ["Br", "8j", 0.1019, 0.2308, 0.7365]], "relaxed_in": "r²SCAN+rVV10", "starting_structure": "a calculated one from the Alexandria database"}, "ground_state": {"method": "r²SCAN+rVV10", "program": "dft", "energy_above_hull_meV_per_atom": 55}, "notes_on_the_results": {"notes": ["By their coarse meshes of k-points, the list's energies can be several meV off.", "The crystal's relaxation moved far from the starting structure.", "This is the lowest state found from six collinear starts. The list's distances and energies, per Tl, are from rougher runs with fewer k-points, on the structure relaxed from parallel spins. With the two compared states relaxed and with the full k-points, the best other state lies 6.0 meV per Tl higher.", "The ground state's Fermi level lies about 0.4 eV above a gap of about 0.5 eV, with 1 electron between them for every 11 atoms, and about 0.3 eV below a gap of about 3.7 eV, with 1 hole between them for every 11 atoms. It isn't a half-metal: the majority spin has a gap of 3.94 eV, but the Fermi level lies 0.08 eV below it.", "By the formula's charges, its Tl has a partly filled s shell, so in the real crystal those ions may split into two valences, and have no moments. In our tests the lowest forms of BaBiO₃, SrBiO₃ and BiO₂ had two Bi sites and no moments."]}}